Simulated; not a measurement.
{"formula": "La2YGa2", "space_group": "P4/mbm", "property": "magnetic ground state among collinear orders", "method": {"name": "r²SCAN", "program": "dft", "known_error": "On metals with no moment on V to Ni or in an f shell in our tests, it told rightly whether a magnet has a net moment or is an antiferromagnet in 4 of 7, gave moments to 7 of 18 that have no magnetic order, and made weak magnets' moments several times too large. Its competing phases and elements may have used any of our builds. Put on one zero, their energies agreed within 0.13 meV per atom in nine of ten, but about one magnetic run in fifty ended in another state."}, "values": {"magnetic_order": "none", "kind_of_order_is_decided_in_this_method": true, "net_moment_μB_per_formula_unit": 0.0}, "structure": {"cell": {"a": 7.858, "c": 4.65}, "sites": [["La", "4g", 0.1719, 0.6719, 0], ["Y", "2b", 0, 0, 0.5], ["Ga", "4h", 0.3813, 0.8813, 0.5]], "relaxed_in": "r²SCAN", "starting_structure": "a calculated one from the Alexandria database"}, "ground_state": {"method": "r²SCAN", "program": "dft", "energy_above_hull_meV_per_atom": 32}, "notes_on_the_results": {"notes": ["No lower state came from starting with parallel or opposed spins."]}}